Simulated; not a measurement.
{"formula": "ThPd5Cu2", "space_group": "I4/mmm", "property": "electric field gradients and quadrupole couplings", "method": {"name": "r²SCAN", "program": "our DFT code", "known_error": "In our tests on 74 crystals, 83 quadrupole couplings of various elements lay typically 10% from the measured ones, and within 25% four times in five, though small ones can be far off."}, "notes": ["The gradients are for atoms at rest. Vzz is the tensor's principal value of largest size. A coupling is the size of eQVzz/h, for the isotope's tabulated quadrupole moment Q (Stone, IAEA, INDC(NDS)-0833, 2021). A site's number counts its element's sites in the structure's order.", "Spin–orbit coupling is left out, which can move the gradients at and beside Th. In our tests it moved some heavy elements' by next to nothing, and Bi's in Bi₂Se₃ by over half."], "caution": "Some of these results are doubtful; see the notes after them.", "structure": {"cell": {"a": 4.215, "c": 14.208}, "sites": [["Th", "2a", 0, 0, 0], ["Pd", "2b", 0, 0, 0.5], ["Pd", "8g", 0, 0.5, 0.1421], ["Cu", "4e", 0, 0, 0.2515]], "relaxed_in": "r²SCAN", "starting_structure": "a guess, made by putting other elements into another crystal's structure, and relaxing or resizing it with learned potentials"}, "values": {"sites": {"Th": {"Vzz_1e21_V_per_m2": null}, "Pd1": {"Vzz_1e21_V_per_m2": -12.8, "asymmetry": 0.0, "isotope": "105Pd", "quadrupole_coupling_size_MHz": 204, "highest_NQR_line_MHz": 61.3}, "Pd2": {"Vzz_1e21_V_per_m2": -7.06, "asymmetry": 0.38, "isotope": "105Pd", "quadrupole_coupling_size_MHz": 113, "highest_NQR_line_MHz": 32.9}, "Cu": {"Vzz_1e21_V_per_m2": -0.11, "asymmetry": 0.0, "Vzz_axis": "along c", "isotope": "63Cu", "quadrupole_coupling_size_MHz": 0.562, "highest_NQR_line_MHz": 0.281}}}, "ground_state": {"method": "r²SCAN", "program": "our DFT code", "energy_above_hull_meV_per_atom": 0, "magnetic_order": "none"}, "notes_on_the_results": {"notes": ["In 10²¹ V/m², Vzz comes out as −0.25 (asymmetry 0.00) at Th. That isn't given as a value, since it changes much with the k-points.", "At Cu, a coarser mesh of k-points changes the gradient by 11%.", "By Löwdin's projections, Cu's d orbitals hold 9.79 electrons, and dxy + dx²−y² − (dxz + dyz)/2 − dz² is +0.01, with z along the axis of Vzz. These counts move charge from anions to cations, so they compare only between sites with like neighbours, and to about 0.03 electron. A positive imbalance makes Vzz more positive, but uneven p orbitals, which aren't counted, often outweigh it.", "The gradient at Pd1 and Pd2 is what is left of large parts that cancel. In our repeats of gradients over 0.3 × 10²¹ V/m² that passed our other checks, our DFT code's and VASP's sizes differed by over a quarter at 3 of 36 sites of Pd and 12 of 55 of Pt.", "At Pd1 and Pd2, a coarser mesh of k-points may change the gradient by up to a quarter, or by 0.04 × 10²¹ V/m² where it is small."]}, "run_times": {"this_property": ["Our DFT code, r²SCAN single point with electric field gradients (8 atoms, 3,200 k-points): 24 s on 16 vCPUs (Intel Xeon).", "Our DFT code, r²SCAN single point with electric field gradients (8 atoms, 1,728 k-points): 62 s on 4 vCPUs (Intel Xeon).", "Our DFT code, r²SCAN single point (8 atoms, 800 k-points): 47 s on 4 vCPUs (Intel Xeon).", "Together these used 14 vCPU-minutes."]}}